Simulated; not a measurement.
{"formula": "Rb2KAg3P2", "space_group": "R-3m", "property": "refractive index and optical absorption", "method": {"name": "r²SCAN+rVV10 by independent particles, moved to HSE06's gap, without excitons, local fields, phonons or spin–orbit coupling", "program": "dft", "known_error": "In our tests on 54 crystals with direct gaps over 1.2 eV, it missed the refractive index measured below the gap by 3% on average, while Abbe numbers were about a quarter too high, and absorption near the edge was often only half the measured."}, "notes": ["The onsets share the error of HSE06's gap. In our tests on 80 compounds of Cu or Ag, HSE06 missed the measured gap by 0.35 eV on average, and was usually too narrow.", "Coordinates of k are in the reciprocal axes of the conventional cell.", "The remaining notes are on the crystal's structure and ground state.", "The gap in r²SCAN+rVV10 is typically 20 to 30% too narrow, by our tests."], "caution": "Some of these results are doubtful; see the notes after them.", "structure": {"cell": {"a": 6.032, "c": 20.938}, "sites": [["Rb", "6c", 0, 0, 0.4073], ["K", "3a", 0, 0, 0], ["Ag", "9d", 0.5, 0, 0.5], ["P", "6c", 0, 0, 0.249]], "relaxed_in": "r²SCAN+rVV10", "starting_structure": "a calculated one, made by putting other elements into a structure from the Materials Project or the Crystallography Open Database and relaxing it with the learned potential PET-OMat"}, "values": {"refractive_index_at_long_wavelengths": 2.63, "electronic_permittivity": 6.9, "refractive_index_at_589_nm": 3.29, "refractive_index_at_589_nm_by_polarisation": {"across c": 3.48, "along c": 2.86}, "birefringence_at_long_wavelengths": 0.138, "birefringence_at_589_nm": 0.623, "abbe_number": null, "onset_of_direct_absorption_at_1_per_μm_eV": 2.03, "onset_above_band_gap_eV": 0.01, "onset_of_direct_absorption_at_10_per_μm_eV": 2.42, "direct_absorption_at_589_nm_per_μm": 3.3, "efficiency_of_an_ideal_solar_cell_0.5_μm_thick_by_direct_absorption_percent": 21.9}, "ground_state": {"method": "r²SCAN+rVV10", "program": "dft", "energy_above_hull_meV_per_atom": 29, "magnetic_order": "none"}, "notes_on_the_results": {"notes": ["Every transition is moved up by 0.40 eV, which makes the least direct gap 2.02 eV, as in HSE06. That is also its band gap.", "The transition across r²SCAN+rVV10's least direct gap, at the zone-boundary point k = (0, 0, 1.5), is allowed: its Kane energy 2|p|²/m is 3.23 eV, as a mean over polarisations (4.8 across c and 0.00 along c). That is summed over the 2 transitions within about 0.03 eV of the lowest.", "Some polarisation reaches 1 per μm at 2.02 eV, and at 2.74 eV all of them do, a spread of 0.73 eV. By axis, it is first reached at 2.02 eV across c and 2.74 eV along c.", "Up to 9 eV, the mean ε₂, smoothed by 0.1 eV, has peaks of 10 at 3.3 eV, 12 at 4.2 eV and 2.7 at 7.3 eV.", "Light of 589 nm lies above the direct gap, so the index there is the real part of a complex one, which we haven't tested and which can change fast with the wavelength. The mean index rises by 0.6445 from 656 to 486 nm, for an Abbe number of 3.6, which doesn't count, since the crystal absorbs at or near those wavelengths.", "Sunlight (AM1.5G) offers 14.2 mA/cm² above the band gap of 2.02 eV, of which a film 500 nm thick on a mirror, with no reflection at its front, absorbs 13.9. With only the radiative loss of a perfect absorber with that gap, a film's efficiency would be 21.9%."]}, "run_times": {"this_property": ["HSE06 single point with band energies (8 atoms, 50 k-points, bands at 4 k-points): 17 s on 16 vCPUs (Intel Xeon).", "r²SCAN+rVV10 single point with independent-particle optics (8 atoms, 108 k-points, 87 bands, k·p interpolation between the k-points): 28 s on 4 vCPUs (Intel Xeon).", "r²SCAN+rVV10 single point with independent-particle optics (8 atoms, 108 k-points, 1 k-point for the optics, 16 empty bands): 20 s on 4 vCPUs (Intel Xeon).", "Together these used 7.7 vCPU-minutes."]}}